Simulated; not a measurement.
{"formula": "Y12Cu6Bi", "space_group": "Im-3", "property": "electric field gradients and quadrupole couplings", "method": {"name": "r²SCAN", "program": "dft", "known_error": "In our tests on 74 crystals, none a known magnet or with a U, 83 quadrupole couplings lay typically 10% from the measured ones, but small ones can be far off, and in four salts with nearly degenerate d orbitals Fe's Mössbauer splittings were mostly 1.6 to 3 times too large."}, "notes": ["The gradients are for atoms at rest. Vzz is the tensor's principal value of largest size. A coupling is the size of eQVzz/h, for the isotope's tabulated quadrupole moment Q (Stone, IAEA, INDC(NDS)-0833, 2021).", "Spin–orbit coupling is left out, which can move the gradients at and beside Bi. In our tests it moved some heavy elements' by next to nothing, and Bi's in Bi₂Se₃ by over half.", "The gradients are those of the magnetic state, whose order, uneven filling of the orbitals or slight distortion can give a site a gradient or an asymmetry that the structure's symmetry forbids. Where it makes a site's atoms differ, the largest is given. An NQR line leaves out the hyperfine field of that order, which would split it."], "caution": "Some of these results are doubtful; see the notes after them.", "values": {"sites": {"Y": {"Vzz_1e21_V_per_m2": -5.34, "asymmetry": 0.52}, "Cu": {"Vzz_1e21_V_per_m2": 5.6, "asymmetry": 0.78, "Vzz_axis": "along ⟨100⟩", "isotope": "63Cu", "quadrupole_coupling_size_MHz": 29.8, "highest_NQR_line_MHz": 16.3}, "Bi": {"Vzz_1e21_V_per_m2": 0.0}}}, "structure": {"cell": {"a": 9.935}, "sites": [["Y", "24g", 0, 0.1893, 0.305], ["Cu", "12e", 0.1212, 0, 0.5], ["Bi", "2a", 0, 0, 0]], "relaxed_in": "r²SCAN", "starting_structure": "a calculated one from the Alexandria database"}, "ground_state": {"method": "r²SCAN", "program": "dft", "energy_above_hull_meV_per_atom": 23, "magnetic_order": "ferromagnetic", "kind_of_order_is_decided_in_this_method": false}, "notes_on_the_results": {"notes": ["By Löwdin's projections, Cu's d orbitals hold 9.67 electrons, and dxy + dx²−y² − (dxz + dyz)/2 − dz² is +0.02, with z along the axis of Vzz. These counts move charge from anions to cations, so they compare only between sites with like neighbours, and to about 0.03 electron. A positive imbalance makes Vzz more positive, but uneven p orbitals, which aren't counted, often outweigh it.", "At Y, a coarser mesh of k-points may change the gradient by up to a quarter, or by 0.04 × 10²¹ V/m² where it is small.", "The remaining notes are on the crystal's structure and ground state.", "DFT often gives a metal weak moments that the real one lacks, so this one's may not be real."]}, "run_times": {"this_property": ["r²SCAN single point with electric field gradients, 2 runs (19 atoms, spin-polarised): 64 s (6×6×6 k-mesh) and 1.7 min (8×8×8 k-mesh) on 16 vCPUs (Intel Xeon).", "r²SCAN single point (19 atoms, 6×6×6 k-mesh, spin-polarised): 54 s on 16 vCPUs (AMD EPYC).", "Together these used 59 vCPU-minutes."]}}